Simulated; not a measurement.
{"what": "the O 1s XPS line, atom by atom", "series": ["the O 1s line in this stack, by the atom's bonds and depth, with typical atoms of the commonest and the most unlike bondings", "the core lines of orthorhombic Hf₀.₅Zr₀.₅O₂ between electrodes, by the electrode", "the O 1s line of O in each bonding at an interface, from that of the orthorhombic Hf₀.₅Zr₀.₅O₂ there, by the stack"], "stack": "orthorhombic Hf₀.₅Zr₀.₅O₂ between W(001) electrodes with 6.0 more O per nm²", "model": "The clean cell has 274 atoms and an area of 133 Å², with sides of 11.4 and 11.7 Å. It repeats the electrode and the oxide with no vacuum, so it's a shorted capacitor with two interfaces, whose outer planes of metal are 18.6 Å apart. The electrode is 6 atomic planes of bcc W(001). It's strained by +3.0% and −1.2% in the plane, to fit the oxide, which has r²SCAN's lattice. The oxide has 8 O atoms beyond its formula for each interface. Its interior is polarised across the layers, from interface 2 towards interface 1, and its planes of Hf and Zr alternate. From interface 1 to 2, its planes of 10 cations have 18, 20, 20, 20, 20, 20 and 18 O atoms before, between and after them. The learned potential PET-MAD annealed its faces from 2200 K, with springs that kept the electrode whole and the layers from mixing. r²SCAN took the lowest of 3 such stacks, tried 14 local disturbances on it (none of the last round lowered it by over 0.06 eV), and relaxed its atoms and period. It is one model, and a real interface has many structures. ", "method": "XPS binding energies by ΔSCF in VASP 6.6.1, with plane waves to 420 eV and PAW potentials, in the meta-GGA r²SCAN, the meta-GGA LAK and the GGA PBEsol, each self-consistent. A binding energy is the total energy with one core electron taken from one atom, less the ground state's, with the atoms held. The valence electrons relax about the hole. The hole is spherical and has no spin, and the other core electrons are frozen, so there are no multiplets, spin–orbit splittings, satellites or widths. The structures were relaxed beforehand in our DFT code's r²SCAN. The runs have the one k-point (¼, ¼, 0), 0.2 eV of Gaussian smearing and no spin. The electron goes to the Fermi level, so the cell stays neutral. The hole's periodic images are removed by this study's own model of a Gaussian charge between grounded plates, with the oxide's calculated optical permittivity. The metal's electrons screen the hole, partly on its own atom, whose gain is counted in the bands within about 1 eV of the Fermi level. Holes are made only in the metal and within about 5.5 Å of it, since in so small a cell a further one and its images can pull the oxide's conduction band down to the Fermi level. The PAW files are Hf_sv_GW, O, W_sv_GW and Zr_sv. Where mixing didn't settle, a run went on by direct minimisation, and any error from FEXCP is that first try's.", "known_errors": "Against measurements, this study's HSE06 values (r²SCAN's at metals) were off on average by 0.32 eV (28.4%) in 55 shifts of atoms at interfaces or defects (with the right sign in 50 of the 51 of 0.3 eV or more), 0.33 eV (12.1%) in 16 shifts between layers (with the right sign in 16 of the 16 of 0.3 eV or more) and 0.42 eV (42% of a typical shift of 1 eV) in 38 lines counted from another element's or from a metal's Fermi level. Our marks are 25% with nine right signs in ten for each of the first two groups, and 0.5 eV for the third. By those, the first misses. Without GeO₂'s values, whose miss led us to change Ge's PAW file, the first group was 0.29 eV (26.6%) off, and the first misses. 49 more measured values have no calculated one. A measured peak's assignment to a bonding is itself often inferred, and some were measured on another shell, as Ga's and Ge's 3d. Of the shifts in the first two groups, O's 12 were 0.50 eV (32.1%) off. As a test of the frozen core, HSE06's shifts between gas molecules were set against all-electron ΔSCF in PySCF: O 1s was, on average over 15 shifts, 0.02 eV (1%) off. The oxide's binding energies include this model's interface dipole, and are probably too high: against 18 measurements, such stacks' barriers for electrons in our DFT code's HSE06 were 0.8 eV off on average (25%) with oxidised interfaces and 1.3 eV (42%) with stoichiometric ones, mostly too low. In r²SCAN, in two stacks on Ru, a 4 × 4 mesh of k-points lowered the metal's line by 0.12 to 0.13 eV, which can be most of a metal atom's shift, and six of the oxide's by up to 0.06 eV (6% of a shift of 1 eV). In four stacks, twice the area moved eight of the oxide's lines by −0.07 to +0.12 eV. It raised most those whose hole draws part of an electron into the oxide, as happens where the barrier is low. ", "conventions": "A shift is positive where the binding energy is higher, and counts from a layer's mean line in the clean stack: O 1s from that of the orthorhombic Hf₀.₅Zr₀.₅O₂. A mean line is that of the layer's regular inner atoms, with their mean initial state and the mean screening of up to three of them. In the oxide they are those 3 to 5.5 Å from the metal, which screens them more than it would a thick film, and so unevenly that this zero is uncertain by a few tenths of an eV. A shift's initial-state part is that of the core's Kohn–Sham level in the ground state, and its final-state part is the rest, which comes from how the hole is screened. Each binding energy is calculated as a difference from the same line in a gas, and put on an absolute scale by the measured O 1s at 539.9 eV in H₂O (as given in Huang, J. Chem. Theory Comput., 20, 7990, 2024). A shift uses no measured value. Bader charges are our DFT code's, in r²SCAN, without the hole. Atoms keep their numbers in the clean stack. A depth counts from the plane that divides two layers, which an interface's own atoms can lie on either side of.", "mean_lines": [{"line": "O 1s", "layer": "orthorhombic Hf₀.₅Zr₀.₅O₂", "inner_atoms": 40, "of_which_a_hole_counts_in_the_mean": 3, "shift_eV": "the zero", "O 1s binding energy from the Fermi level, eV": {"r²SCAN": 530.7, "LAK": 530.65, "PBEsol": 530.83}, "standard_deviation_of_their_initial_state_shifts_in_PBEsol_eV": 0.27, "part of the line that is screening by the other layers, in the continuum model, eV": -0.27}], "atoms_with_a_hole": [{"atom": "O82", "place": "1.7 Å into the orthorhombic Hf₀.₅Zr₀.₅O₂ from the electrode's outer plane at interface 1", "bonds_angstrom": {"W69": 1.915, "Zr97": 2.087, "Zr92": 2.087}, "bond_angles_degrees": [113, 118, 128], "bader_charge": -1.25, "O 1s shift, eV": {"r²SCAN": -0.35, "LAK": -0.36, "PBEsol": -0.29}, "parts_of_PBEsol's_shift_eV": {"initial_state": 0.17, "final_state": -0.46}, "O 1s binding energy from the Fermi level, eV": {"r²SCAN": 530.36, "LAK": 530.29, "PBEsol": 530.54}, "its_gain_of_electrons_with_the_hole_in_r²SCAN": -0.02}, {"atom": "O84", "place": "1.7 Å into the orthorhombic Hf₀.₅Zr₀.₅O₂ from the electrode's outer plane at interface 1", "bonds_angstrom": {"W70": 2.071, "Zr94": 2.091, "Zr93": 2.177, "W71": 2.537}, "bader_charge": -1.3, "O 1s shift, eV": {"r²SCAN": -0.04, "LAK": -0.07, "PBEsol": 0.02}, "parts_of_PBEsol's_shift_eV": {"initial_state": 0.57, "final_state": -0.55}, "O 1s binding energy from the Fermi level, eV": {"r²SCAN": 530.67, "LAK": 530.58, "PBEsol": 530.85}, "its_gain_of_electrons_with_the_hole_in_r²SCAN": -0.01}, {"atom": "O264", "place": "2.0 Å into the orthorhombic Hf₀.₅Zr₀.₅O₂ from the electrode's outer plane at interface 1", "bonds_angstrom": {"Zr91": 2.001, "Zr92": 2.202, "W68": 2.228}, "bond_angles_degrees": [99, 123, 138], "bader_charge": -1.31, "O 1s shift, eV": {"r²SCAN": -0.53, "LAK": -0.5, "PBEsol": -0.52}, "parts_of_PBEsol's_shift_eV": {"initial_state": 0.0, "final_state": -0.52}, "O 1s binding energy from the Fermi level, eV": {"r²SCAN": 530.17, "LAK": 530.15, "PBEsol": 530.31}, "its_gain_of_electrons_with_the_hole_in_r²SCAN": -0.02}, {"atom": "O100", "place": "4.1 Å into the orthorhombic Hf₀.₅Zr₀.₅O₂ from the electrode's outer plane at interface 1", "bonds_angstrom": {"Zr91": 2.101, "Hf124": 2.152, "Hf121": 2.199, "Zr94": 2.326}, "bader_charge": -1.37, "O 1s shift, eV": {"r²SCAN": 0.35, "LAK": 0.34, "PBEsol": 0.31}, "parts_of_PBEsol's_shift_eV": {"initial_state": 0.26, "final_state": 0.05}, "O 1s binding energy from the Fermi level, eV": {"r²SCAN": 531.05, "LAK": 530.99, "PBEsol": 531.14}, "its_gain_of_electrons_with_the_hole_in_r²SCAN": 0.0}, {"atom": "O103", "place": "4.1 Å into the orthorhombic Hf₀.₅Zr₀.₅O₂ from the electrode's outer plane at interface 1", "bonds_angstrom": {"Hf128": 2.126, "Hf125": 2.177, "Zr98": 2.247, "Zr95": 2.3}, "bader_charge": -1.36, "O 1s shift, eV": {"r²SCAN": -0.01, "LAK": -0.03, "PBEsol": -0.02}, "parts_of_PBEsol's_shift_eV": {"initial_state": 0.04, "final_state": -0.06}, "O 1s binding energy from the Fermi level, eV": {"r²SCAN": 530.69, "LAK": 530.62, "PBEsol": 530.82}, "its_gain_of_electrons_with_the_hole_in_r²SCAN": 0.0}, {"atom": "O117", "place": "4.6 Å into the orthorhombic Hf₀.₅Zr₀.₅O₂ from the electrode's outer plane at interface 1", "bonds_angstrom": {"Hf127": 2.031, "Hf119": 2.121, "Zr97": 2.208}, "bond_angles_degrees": [107, 125, 127], "bader_charge": -1.35, "O 1s shift, eV": {"r²SCAN": -0.27, "LAK": -0.25, "PBEsol": -0.3}, "parts_of_PBEsol's_shift_eV": {"initial_state": -0.31, "final_state": 0.01}, "O 1s binding energy from the Fermi level, eV": {"r²SCAN": 530.43, "LAK": 530.4, "PBEsol": 530.53}, "its_gain_of_electrons_with_the_hole_in_r²SCAN": 0.0}, {"atom": "O256", "place": "1.7 Å into the orthorhombic Hf₀.₅Zr₀.₅O₂ from the electrode's outer plane at interface 2", "bonds_angstrom": {"W1": 2.015, "Hf243": 2.11, "Hf247": 2.324}, "bond_angles_degrees": [103, 105, 149], "bader_charge": -1.28, "O 1s shift, eV": {"r²SCAN": -0.68, "LAK": -0.68, "PBEsol": -0.59}, "parts_of_PBEsol's_shift_eV": {"initial_state": 0.03, "final_state": -0.62}, "O 1s binding energy from the Fermi level, eV": {"r²SCAN": 530.02, "LAK": 529.97, "PBEsol": 530.25}, "its_gain_of_electrons_with_the_hole_in_r²SCAN": -0.02}, {"atom": "O254", "place": "1.6 Å into the orthorhombic Hf₀.₅Zr₀.₅O₂ from the electrode's outer plane at interface 2", "bonds_angstrom": {"W1": 2.1, "Hf244": 2.191, "W4": 2.228, "Hf243": 2.403}, "bader_charge": -1.28, "O 1s shift, eV": {"r²SCAN": -0.54, "LAK": -0.58, "PBEsol": -0.4}, "parts_of_PBEsol's_shift_eV": {"initial_state": 0.25, "final_state": -0.65}, "O 1s binding energy from the Fermi level, eV": {"r²SCAN": 530.17, "LAK": 530.07, "PBEsol": 530.43}, "its_gain_of_electrons_with_the_hole_in_r²SCAN": -0.02}, {"atom": "O258", "place": "1.5 Å into the orthorhombic Hf₀.₅Zr₀.₅O₂ from the electrode's outer plane at interface 2", "bonds_angstrom": {"W10": 1.855, "Hf246": 1.964}, "bond_angles_degrees": [126], "bader_charge": -1.2, "O 1s shift, eV": {"r²SCAN": -0.6, "LAK": -0.58, "PBEsol": -0.53}, "parts_of_PBEsol's_shift_eV": {"initial_state": 0.03, "final_state": -0.56}, "O 1s binding energy from the Fermi level, eV": {"r²SCAN": 530.11, "LAK": 530.07, "PBEsol": 530.3}, "its_gain_of_electrons_with_the_hole_in_r²SCAN": -0.01}, {"atom": "O250", "place": "1.4 Å outside the electrode's outer plane at interface 2", "bonds_angstrom": {"Hf240": 2.088, "W6": 2.094, "W5": 2.142}, "bond_angles_degrees": [92, 95, 172], "bader_charge": -1.29, "O 1s shift, eV": {"r²SCAN": -0.41, "LAK": -0.43, "PBEsol": -0.32}, "parts_of_PBEsol's_shift_eV": {"initial_state": 0.35, "final_state": -0.67}, "O 1s binding energy from the Fermi level, eV": {"r²SCAN": 530.29, "LAK": 530.22, "PBEsol": 530.51}}], "agreement_of_the_functionals_on_those_shifts": {"margin": 0.1, "all methods": {"on_each_atom's_sign": {"agree": 8, "disagree": 0, "too_close_to_tell": 2}, "on_each_pair's_order": {"agree": 32, "disagree": 0, "too_close_to_tell": 13}}, "LAK against r²SCAN": {"on_each_atom's_sign": {"agree": 8, "disagree": 0, "too_close_to_tell": 2}, "on_each_pair's_order": {"agree": 36, "disagree": 0, "too_close_to_tell": 9}, "mean_difference": -0.006, "mean_absolute_difference_as_percent_of_the_mean_size": 5.3, "mean_absolute_difference_in_changes_between_atoms_as_percent_of_their_mean_size": 7.4}, "PBEsol against r²SCAN": {"on_each_atom's_sign": {"agree": 8, "disagree": 0, "too_close_to_tell": 2}, "on_each_pair's_order": {"agree": 34, "disagree": 0, "too_close_to_tell": 11}, "mean_difference": 0.044, "mean_absolute_difference_as_percent_of_the_mean_size": 15.9, "mean_absolute_difference_in_changes_between_atoms_as_percent_of_their_mean_size": 18.8}}, "PBEsol's initial-state shifts of all the O atoms, with no hole": [{"layer": "orthorhombic Hf₀.₅Zr₀.₅O₂", "bonded_to": "two Hf and one W", "atoms": 7, "mean_eV": -0.05, "range_eV": [-0.19, 0.04]}, {"layer": "orthorhombic Hf₀.₅Zr₀.₅O₂", "bonded_to": "two Hf and two W", "atoms": 2, "mean_eV": 0.23, "range_eV": [0.21, 0.25]}, {"layer": "orthorhombic Hf₀.₅Zr₀.₅O₂", "bonded_to": "two Hf and one Zr", "atoms": 25, "mean_eV": -0.28, "range_eV": [-0.5, -0.04]}, {"layer": "orthorhombic Hf₀.₅Zr₀.₅O₂", "bonded_to": "two Hf and two Zr", "atoms": 55, "mean_eV": 0.14, "range_eV": [-0.28, 0.55]}, {"layer": "orthorhombic Hf₀.₅Zr₀.₅O₂", "bonded_to": "one Hf and one W", "atoms": 2, "mean_eV": -0.08, "range_eV": [-0.2, 0.03]}, {"layer": "orthorhombic Hf₀.₅Zr₀.₅O₂", "bonded_to": "two W and one Hf", "atoms": 7, "mean_eV": 0.25, "range_eV": [0.12, 0.37]}, {"layer": "orthorhombic Hf₀.₅Zr₀.₅O₂", "bonded_to": "two Zr and one Hf", "atoms": 20, "mean_eV": -0.27, "range_eV": [-0.37, -0.08]}, {"layer": "orthorhombic Hf₀.₅Zr₀.₅O₂", "bonded_to": "two W and one Zr", "atoms": 1, "mean_eV": 0.45}, {"layer": "orthorhombic Hf₀.₅Zr₀.₅O₂", "bonded_to": "two W and two Zr", "atoms": 5, "mean_eV": 0.55, "range_eV": [-0.04, 0.92]}, {"layer": "orthorhombic Hf₀.₅Zr₀.₅O₂", "bonded_to": "two Zr and one W", "atoms": 12, "mean_eV": 0.17, "range_eV": [-0.16, 0.46]}], "median minutes for one hole on 32 CPUs, with each functional starting from the last one's orbitals": {"PBEsol": 19.8, "r²SCAN": 13.4, "LAK": 15.3}, "run_times": ["single points of the ground state in VASP, in PBEsol, then r²SCAN, then LAK (274 atoms): 2,642 s on 32 vCPUs (AMD EPYC).", "single points with a core hole in VASP, in PBEsol, then r²SCAN, then LAK, 10 runs (274 atoms): 1,632 to 4,097 s each on 32 vCPUs (AMD EPYC, Intel Xeon)."]}